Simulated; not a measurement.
{"defect": "interstitial H", "place": "8.5 Å into the Si₀.₅Ge₀.₅ from interface 1, strained Si₀.₅Ge₀.₅(001) under SiO₂", "stack": "SiO₂ on strained Si₀.₅Ge₀.₅(001)", "series": ["interstitial H in a stack of SiO₂ on strained Si₀.₅Ge₀.₅(001), by its depth at interface 2, strained Si₀.₅Ge₀.₅(001) under SiO₂"], "model": "The clean cell has 208 atoms and is 10.9 × 10.9 Å in the plane. It repeats 18 Å of Si₀.₅Ge₀.₅ and 12 Å of amorphous SiO₂, with no vacuum. In the plane the Si₀.₅Ge₀.₅ has r²SCAN's lattice constant of Si (a = 5.444 Å). The alloy is ordered, but its atoms that bond to the film's anions are all Si, and so are those that bear H. Its band edges are those of a 16-atom cell, which in r²SCAN lay within 0.06 eV (about 10% of the gap) of the mean of six random 64-atom ones. The film is one small, fully bonded network of about 2.2 g/cm³, which stands in for the glass. The channel's atoms with one, two and three bonds to O number 2, 5 and 2 at interface 1, and 2, 5 and 0 at interface 2. The cell has the bonds of a model of SiO₂ on Si(001). That is one of 48 networks that were annealed by switching bonds under a model of springs, with six H atoms on chosen sorts of site. The learned potential PET-MAD relaxed the lowest, and r²SCAN chose among eight for a low energy, a clean gap, a small field in the channel and a usual density. The cell was aged until 47 anneals and pushes with PET-MAD proposed nothing that r²SCAN put 0.01 eV lower. r²SCAN then relaxed its atoms and its period. A real interface has many local structures, and this is only one. The disorder of so small a cell leaves a built-in field of about 0.5 V/nm in the film, in HSE06, which shifts its levels with depth.", "method": "Plane-wave PAW DFT in our DFT code, with waves that fade out about a cutoff of 510 eV and end at 561, the one k-point (¼, ¼, ¼) and 0.01 eV of Gaussian smearing. The meta-GGA r²SCAN and the screened hybrid HSE06 each relaxed all the atoms, at a fixed lattice. The learned potential PET-MAD, which knows no charge, relaxed 64 starts near this site and proposed 26 forms. Rough neutral single points, and then the relaxed states' orbitals, suggested which charges could be stable with the Fermi level between about -0.3 and 1.1 eV on HSE06's scale below. No charge past ±4 was tried, nor past ±2 in a cell that differs from the clean one only by an O atom or an added H. r²SCAN relaxed the likeliest forms, and some that were built by rule, with the charge +1, 0 or −1. In each charge that it held, it also relaxed any new form among the lowest two that another learned potential found from those forms and 32 or more distortions. That search had two rounds, whose starts and forms are counted together, repeats included. The second had more and other distortions, and handed up to twice as many forms to r²SCAN. Forms in which two of the alloy's own unlike atoms had changed places were dropped, and the lowest were relaxed again with those changed back. HSE06 relaxed the lowest of them and further starts, with the charge +1, 0 or −1. Each charge's lowest state was then solved again, in every functional, with a free spin and a search for lower electronic states. A charge counts only if it stays at the defect. Its periodic images are removed by this study's own solution of Komsa and Pasquarello's model, with a Gaussian charge and a fitted dipole between layers of calculated permittivity, lined up at the far atoms. As a check, HSE06 relaxed each state again in a cell of twice the area, without that search. A layer's band edges are calculated apart, in the same functional on a k-mesh, and lined up by the potential at its inner atoms. They are the bulk material's, and lack a thin layer's confinement, though a monolayer's are those of the lone sheet. A crystal's have r²SCAN's shift from spin–orbit coupling, which nothing else has, and a glass's lie in the tails of its bands. No energy has vibrations or temperature.", "known_errors": "Against 10 measured levels of dangling bonds at Si and SiC under SiO₂, HSE06 was 0.58 eV off on average (28% of the gap). That failed our check, as it did no better between like cases than predicting no change. On Si its +1/0 levels were on average 0.31 eV too low (28%), and its 0/−1 levels 0.13 eV too high (12%). On SiC those of a C adatom over a second-layer C, which may not be the measured centre, were 2.01 eV too high (62%). Against 46 measured levels of main-group defects in bulk crystals, placed in the middle of such stacks' channels, HSE06 gave a value for 43, and was 0.13 eV off on average (7% of the gap). That missed our marks, but beat predicting no change between like cases. Against 24 measured levels of transition metals placed likewise, HSE06 was 0.18 eV off on average (13% of the gap). That passed our check. Against 9 measured levels in insulators, which are less surely assigned, HSE06 gave a value for 7, and was 0.54 eV off on average (8% of the insulator's calculated gap), mostly too low. That missed our marks, but beat predicting no change between like cases. Against 36 measured valence offsets at insulators, HSE06 was 0.73 eV off on average (36% of their size), mostly too low. That missed our marks, but beat predicting no change between like cases. HSE06's isotropic hyperfine couplings were a median of 22% from 9 measured ones. That missed our marks, but beat predicting no change between like cases. This stack's HSE06 barrier for electrons from Si₀.₅Ge₀.₅ into amorphous SiO₂, as a mean over its interfaces, is 0.70 eV (23%) under one laboratory's measurement. A 4×4 k-mesh moved r²SCAN's formation energies of seven defects by up to 0.03 eV (about 1%) in a stack on Si that is 12 Å wide, and a Si vacancy's by 0.18 eV (about 5%) in one of 11 Å. The search for forms had one round unless the method says two, and it can miss a lower one, above all in a glass. After one round, a harder search put some charge over 0.1 eV lower in r²SCAN in 18 of 70 random defects, by 0.55 eV on average (19% of those formation energies) and up to 1.3. After two, a third round did so in 8 of 50 others, by 0.47 eV on average (23% of those formation energies) and up to 1.0. A state with fewer than two unpaired electrons had our DFT code's light search for lower electronic states, and its standard one lowered none of 180 such states. In 139 defects, VASP's r²SCAN levels on the same structures differed by 0.02 eV on average (0.8% of the first layer's HSE06 gap).", "notes": ["At a level outside the gap of Si₀.₅Ge₀.₅, one of the two charges would in time give its carrier to those bands. It stays at the defect here, since this thin cell's gap is wider or its own atoms hold it."], "conventions": "Edges, levels and orbitals count from each functional's own valence edge of Si₀.₅Ge₀.₅, where that layer comes nearest to the defect. A formation energy has the Fermi level there, and exchanges atoms with H₂ molecules. Atoms keep their numbers in the clean stack. The near atoms' places count from the defect's centre, with z across the layers. Each is at its periodic image nearest that, so a bond may cross the cell's edge. An IAO charge is an atom's charge in our DFT code's intrinsic atomic orbitals. A distortion includes any shift of whole layers against each other, which so small a cell can exaggerate.", "band_edges_eV": {"HSE06": {"Si₀.₅Ge₀.₅": {"valence": 0.0, "conduction": 0.74}, "amorphous SiO₂": {"valence": -3.97, "conduction": 3.51}}, "HISS": {"Si₀.₅Ge₀.₅": {"valence": 0.0, "conduction": 0.98}, "amorphous SiO₂": {"valence": -4.51, "conduction": 4.04}}, "TASK": {"Si₀.₅Ge₀.₅": {"valence": 0.0, "conduction": 0.72}, "amorphous SiO₂": {"valence": -3.77, "conduction": 4.73}}, "r²SCAN": {"Si₀.₅Ge₀.₅": {"valence": 0.0, "conduction": 0.42}, "amorphous SiO₂": {"valence": -3.35, "conduction": 3.01}}, "G₀W₀ from HSE06, in the bulk crystal, on HSE06's scale, with no like correction to the defect's levels": {"known_error": "G₀W₀'s edges aren't shown to be better than the hybrids'. It has no vertex terms or vibrations, its gap of Si is 1.41 eV, or 26% over the 1.12 measured at room temperature, and a start from r²SCAN made seven crystals' gaps 6 to 15% narrower.", "Si₀.₅Ge₀.₅": {"valence": -0.55, "conduction": 0.43}}}, "lowest held charges as the Fermi level rises through the gap of Si₀.₅Ge₀.₅": {"HSE06": ["+1", "−1"], "HISS": ["+1", "−1"], "TASK": ["+1", "−1"], "r²SCAN": ["+1", "−1"]}, "charge_transition_levels": [{"charges": "+1/0", "eV": {"HSE06": 0.56, "HISS": 0.8, "TASK": 0.38, "r²SCAN": 0.3}, "against Si₀.₅Ge₀.₅": {"in the gap": ["HSE06", "HISS", "TASK", "r²SCAN"]}, "in_HSE06": {"both_charges_can_be_the_lowest": false, "mass_weighted_distortion_angstrom_root_u": 1.7, "from the edges of Si₀.₅Ge₀.₅, eV": {"over_valence": 0.56, "under_conduction": 0.17}, "from the edges of amorphous SiO₂, eV": {"over_valence": 4.53, "under_conduction": 2.94}, "at the fixed atoms of charge +1": {"vertical_level_eV": 0.66, "relaxation_energy_eV": 0.1}, "at the fixed atoms of charge 0": {"vertical_level_eV": 0.47, "relaxation_energy_eV": 0.09}, "eV in a cell of twice the area": 0.62}}, {"charges": "+1/−1", "eV": {"HSE06": 0.23, "HISS": 0.48, "TASK": 0.12, "r²SCAN": 0.05}, "against Si₀.₅Ge₀.₅": {"in the gap": ["HSE06", "HISS", "TASK", "r²SCAN"]}, "in_HSE06": {"both_charges_can_be_the_lowest": true, "mass_weighted_distortion_angstrom_root_u": 6.3, "note": "The two charges differ in their bonds, so the distortion and any relaxation energy include that rebonding, which may have a barrier.", "from the edges of Si₀.₅Ge₀.₅, eV": {"over_valence": 0.23, "under_conduction": 0.5}, "from the edges of amorphous SiO₂, eV": {"over_valence": 4.2, "under_conduction": 3.27}, "eV in a cell of twice the area": 0.26}}, {"charges": "0/−1", "eV": {"HSE06": -0.09, "HISS": 0.16, "TASK": -0.14, "r²SCAN": -0.2}, "against Si₀.₅Ge₀.₅": {"under the valence edge": ["HSE06", "TASK", "r²SCAN"], "in the gap": ["HISS"]}, "in_HSE06": {"both_charges_can_be_the_lowest": false, "mass_weighted_distortion_angstrom_root_u": 6.9, "note": "The two charges differ in their bonds, so the distortion and any relaxation energy include that rebonding, which may have a barrier.", "from the edges of Si₀.₅Ge₀.₅, eV": {"over_valence": -0.09, "under_conduction": 0.83}, "from the edges of amorphous SiO₂, eV": {"over_valence": 3.87, "under_conduction": 3.6}, "eV in a cell of twice the area": -0.1}}], "U = E(q+1) + E(q−1) − 2E(q), in eV, by q": {"0": {"HSE06": -0.66, "HISS": -0.64, "TASK": -0.53, "r²SCAN": -0.5}}, "charge_states": [{"charge": "+1", "formation_energy_eV": {"HSE06": 1.34, "HISS": 1.2, "r²SCAN": 1.49}, "in_HSE06": {"net_spin_moment_mu_B": 0, "atoms": [{"atom": "H209", "bonds_angstrom": {"Si51": 1.583, "Si60": 1.593}, "bond_angles_degrees": [163.9], "iao_charge": -0.14}, {"atom": "Si51", "bonds_angstrom": {"H209": 1.583, "Si42": 2.332, "Ge57": 2.363, "Ge43": 2.364}, "bond_angles_degrees": [96.2, 102.3, 103.5, 114.1, 116.8, 118.9], "iao_charge": 0.26, "iao_charge_in_the_clean_stack": 0.04}, {"atom": "Si60", "bonds_angstrom": {"H209": 1.593, "Si68": 2.333, "Ge67": 2.368, "Ge52": 2.38}, "bond_angles_degrees": [92.2, 103.2, 108.8, 114.3, 115.6, 118.5], "iao_charge": 0.27, "iao_charge_in_the_clean_stack": 0.05}], "new_bonds_angstrom": {"Si51–H209": 1.58, "Si60–H209": 1.59}, "broken_bonds_angstrom": {"Si51–Si60": 3.15}, "largest_move_of_a_host_atom_angstrom": {"within 5 Å": 0.4, "beyond": 0.07}, "localised_orbitals": [{"eV": 0.65, "spin": "both", "filling": 0.0, "share_on_the_near_atoms": 0.58, "largest_shares": {"Si60": 0.16, "Si51": 0.16, "H209": 0.09}}], "included_correction_for_periodic_images_eV": 0.04, "near_atoms_angstrom": {"H209": [0.01, -0.14, -0.13], "Si51": [-0.89, 0.9, -0.92], "Si60": [0.9, -0.86, 0.97], "Ge57": [-2.07, 2.03, 0.79], "Ge52": [2.09, -2.09, -0.67], "Si42": [0.69, 2.07, -2.16], "Si68": [2.05, 0.77, 2.19], "Ge43": [-2.1, -0.7, -2.16], "Ge67": [-0.67, -2.14, 2.2], "Ge50": [2.01, 3.41, -0.7], "Ge61": [3.39, 2.05, 0.72], "Ge47": [3.4, -0.62, -2.09], "Si44": [0.68, -3.42, -2.08], "Ge56": [-3.43, -2.08, -0.68], "Ge65": [-0.59, 3.41, 2.14], "Ge59": [-2.03, -3.47, 0.72], "Si36": [1.98, 0.66, -3.52]}}, "change of HSE06's formation energy in a cell of twice the area, eV": 0.01, "higher_forms_without_the_electronic_search": {"r²SCAN": [{"eV_higher": 0.05, "net_spin_moment_mu_B": 0, "new_bonds_angstrom": {"Si42–H209": 1.57, "Ge50–H209": 1.67}, "broken_bonds_angstrom": {"Si42–Ge50": 3.2}}]}}, {"charge": "0", "formation_energy_eV": {"HSE06": 1.9, "HISS": 2.0, "r²SCAN": 1.78}, "in_HSE06": {"net_spin_moment_mu_B": 1, "atoms": [{"atom": "H209", "bonds_angstrom": {"Si60": 1.612, "Si51": 1.649}, "bond_angles_degrees": [177.4], "iao_charge": -0.11}, {"atom": "Si51", "bonds_angstrom": {"H209": 1.649, "Si42": 2.3, "Ge43": 2.34, "Ge57": 2.345}, "bond_angles_degrees": [96.0, 100.8, 102.0, 115.5, 116.9, 119.4], "iao_charge": 0.09, "iao_charge_in_the_clean_stack": 0.04}, {"atom": "Si60", "bonds_angstrom": {"H209": 1.612, "Si68": 2.315, "Ge67": 2.349, "Ge52": 2.36}, "bond_angles_degrees": [96.6, 103.7, 104.6, 113.9, 116.2, 117.9], "iao_charge": 0.1, "iao_charge_in_the_clean_stack": 0.05}], "new_bonds_angstrom": {"Si51–H209": 1.65, "Si60–H209": 1.61}, "broken_bonds_angstrom": {"Si51–Si60": 3.26}, "largest_move_of_a_host_atom_angstrom": {"within 5 Å": 0.48, "beyond": 0.1}, "hirshfeld_spins": {"Si51": 0.25, "Si60": 0.21}, "hyperfine_couplings_MHz": [{"atom": "Si60", "isotope": "Si-29", "isotropic": -182.6, "principal_values": [-249.3, -149.5, -148.9]}, {"atom": "Si51", "isotope": "Si-29", "isotropic": -159.1, "principal_values": [-236.8, -120.5, -119.8]}, {"atom": "H209", "isotope": "H-1", "isotropic": -65.5, "principal_values": [-83.3, -83.0, -30.2]}, {"atom": "Si42", "isotope": "Si-29", "isotropic": 11.2, "principal_values": [10.4, 11.0, 12.4]}], "localised_orbitals": [{"eV": 0.5, "spin": "up", "filling": 1.0, "share_on_the_near_atoms": 0.62, "largest_shares": {"Si51": 0.19, "Si60": 0.16, "H209": 0.11}}], "included_correction_for_periodic_images_eV": 0.0, "near_atoms_angstrom": {"H209": [0.0, 0.0, 0.0], "Si60": [0.9, -0.87, 1.01], "Si51": [-0.93, 0.95, -0.98], "Ge57": [-2.08, 2.04, 0.75], "Ge52": [2.07, -2.08, -0.65], "Si42": [0.66, 2.09, -2.18], "Ge43": [-2.11, -0.69, -2.17], "Si68": [2.07, 0.72, 2.21], "Ge67": [-0.64, -2.16, 2.22], "Ge50": [2.0, 3.4, -0.71], "Ge61": [3.37, 2.04, 0.72], "Ge47": [3.38, -0.62, -2.08], "Ge65": [-0.59, 3.38, 2.13], "Si44": [0.68, -3.41, -2.07], "Ge56": [-3.41, -2.08, -0.69], "Si36": [1.96, 0.68, -3.51], "Ge59": [-2.03, -3.47, 0.73]}}, "change of HSE06's formation energy in a cell of twice the area, eV": 0.06, "higher_forms_without_the_electronic_search": {"r²SCAN": [{"eV_higher": 0.05, "net_spin_moment_mu_B": 1, "new_bonds_angstrom": {"Si60–H209": 1.63}}, {"eV_higher": 0.12, "net_spin_moment_mu_B": 1, "new_bonds_angstrom": {"Si42–H209": 1.61, "Si51–H209": 1.66}, "broken_bonds_angstrom": {"Si42–Si51": 3.27}}]}}, {"charge": "−1", "formation_energy_eV": {"HSE06": 1.81, "HISS": 2.16, "r²SCAN": 1.58}, "in_HSE06": {"net_spin_moment_mu_B": 0, "atoms": [{"atom": "H209", "bonds_angstrom": {"Si60": 1.616}, "iao_charge": -0.21}], "new_bonds_angstrom": {"Si60–H209": 1.62}, "largest_move_of_a_host_atom_angstrom": {"within 5 Å": 0.45, "beyond": 0.1}, "included_correction_for_periodic_images_eV": 0.03, "near_atoms_angstrom": {"Si60": [0.93, -0.38, 0.46], "Si51": [-0.75, 0.71, -0.71], "H209": [1.84, 0.51, -0.53], "Ge67": [-0.47, -1.91, 2.01], "Si42": [0.66, 1.99, -2.07], "Ge57": [-2.08, 1.99, 0.77], "Ge43": [-2.06, -0.69, -2.09], "Ge52": [2.05, -2.13, -0.69], "Si68": [2.01, 0.78, 2.18], "Ge50": [2.0, 3.39, -0.69], "Ge59": [-1.96, -3.4, 0.77], "Ge47": [3.4, -0.67, -2.07], "Si36": [1.97, 0.64, -3.47], "Ge65": [-0.62, 3.39, 2.13], "Ge61": [3.4, 2.08, 0.76], "Ge56": [-3.41, -2.1, -0.67], "Si44": [0.69, -3.48, -2.09]}}, "change of HSE06's formation energy in a cell of twice the area, eV": 0.06, "higher_forms_without_the_electronic_search": {"r²SCAN": [{"eV_higher": 0.04, "net_spin_moment_mu_B": 0, "new_bonds_angstrom": {"Si42–H209": 1.63}}, {"eV_higher": 1.17, "net_spin_moment_mu_B": 0, "new_bonds_angstrom": {"Si42–H209": 1.49}, "broken_bonds_angstrom": {"Si42–Si51": 3.73}}, {"eV_higher": 1.23, "net_spin_moment_mu_B": 0, "new_bonds_angstrom": {"Si51–H209": 1.5}, "broken_bonds_angstrom": {"Si42–Si51": 3.7}}]}}], "agreement_of_the_functionals": {"formation_energies_of_one_sign": "3 of 3"}, "run_times": ["r²SCAN relaxation in our DFT code (208 atoms): 57 s on 16 vCPUs (AMD EPYC).", "search of the defect's forms with the learned potential PET-MAD, 2 runs (209 atoms): 250 to 298 s each on 16 vCPUs (Intel Xeon).", "r²SCAN single point with a search for lower states in our DFT code (208 atoms): 113 s on 16 vCPUs (AMD EPYC).", "r²SCAN rough single points on the proposed forms in our DFT code, 5 runs (209 atoms): 25 to 116 s each on 16 vCPUs (AMD EPYC, AMD EPYC 9755).", "r²SCAN relaxation in our DFT code, 29 runs (209 atoms): 11 to 30 s each on one H100.", "relaxations with a learned potential, and not DFT, 6 runs (209 atoms): 6 to 12 s each on one shared H100.", "r²SCAN single point with a search for lower states in our DFT code, 5 runs (209 atoms): 11 to 18 s each on one H100.", "HSE06 relaxation in our DFT code (208 atoms): 292 s on 16 vCPUs (AMD EPYC).", "HSE06 single point with a search for lower states in our DFT code (208 atoms): 31 s on one H200.", "HSE06 relaxation in our DFT code, 11 runs (209 to 417 atoms): 15 to 71 s each on one H100.", "HSE06 single point with a search for lower states in our DFT code, 7 runs (209 atoms): 33 to 38 s each on one H100.", "HISS single point with a search for lower states in our DFT code, 4 runs (208 to 209 atoms): 50 to 64 s each on one H100.", "TASK single point with a search for lower states in our DFT code, 3 runs (209 atoms): 11 to 17 s each on one H100.", "TASK single point with a search for lower states in our DFT code (208 atoms): 99 s on 16 vCPUs (AMD EPYC).", "HSE06 relaxation in our DFT code (416 atoms): 37 s on one H200."]}